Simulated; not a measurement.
{"fragment": "Mo(NH3)P(PF3)4", "formula": "MoP5H3NF12", "face": "β-Mo₂N(001)", "about": "Part of a network of reactions for the thermal atomic layer deposition of Mo2N on itself. The slab was cut from the crystal at rev-vdW-DF2's lattice (a = 4.244, c = 7.987 Å), and is 10.3 Å thick, with its lowest 67% of atoms held and Mo and N outermost. In rev-vdW-DF2 it had the lowest surface energy of 12 endings with the film's own formula, of 8 low-index faces that aren't polar, each in its smallest cell. In rev-vdW-DF2's tests of this slab with Cl, CO and an adatom, a finer k-mesh than the energies' moved an energy of adsorption by up to 0.03 eV (1.3%), a wider cell (where the site was the same) by 0.01 eV (0.4%), and more held layers by 0.01 eV (0.6%), where the percentages are of those energies' mean size. In rev-vdW-DF2 3.5% of the bulk crystal's phonon modes are imaginary, down to 125i cm⁻¹, so it may distort, though this slab didn't. By that functional's static energies this ending would take up more N wherever the film is stable, so a lone fragment here binds to a face that would probably be partly covered. Vibrations are taken on a rigid slab, so by the reduced mass the stretch of a bond to one of its N, other than H's, can be a quarter or more too low. The film is taken to be this form of the crystal, though it may grow in another, or be amorphous.", "method": "Plane-wave PAW DFT. rev-vdW-DF2 made the structures and vibrations, from starts that learned potentials proposed, and r²SCAN+rVV10, optB88-vdW and RPBE are single points on those structures. optB88-vdW is close kin to rev-vdW-DF2, so their agreement shows little, and RPBE has no dispersion, so it binds large fragments too weakly. A star marks what is adsorbed. Each fragment is alone in its cell on a clean face, where a film that grows is crowded and rough. Energies are electronic, with no zero-point energy unless they say so. The slab is Mo108N54, with its lowest 108 atoms held, in a cell of 1.62 nm² by 30 Å, with a dipole correction. Its k-mesh is 2×2 shifted for structures and 2×2 shifted for energies, which are extrapolated from a Gaussian smearing of 0.2 eV. Each energy had a search for lower electronic states. rev-vdW-DF2's also tested for a magnet, and the other methods have spin only where it found one. Free molecules and solids were relaxed in rev-vdW-DF2 too, in cells and meshes of their own, and each method has one cutoff for them and the slab. Atoms count as bonded within 1.22 times the sum of their covalent radii plus 0.1 Å, and hollows of different stacking aren't told apart. Wavenumbers are with the slab held still, so by the reduced mass the stretch of a bond to one of its atoms is too low, by up to about half where that atom is much the lighter.", "search": "The learned potential PET-MAD relaxed 112 starts, which were made by docking it at random sites. It then tried 96 changes to the lowest. Another learned potential relaxed 144 more starts. DFT relaxed 4 of the proposed structures.", "known_errors": ["Against 9 binding energies of H, O and small molecules on Ru, Rh and Ir, derived from measurements, the mean absolute error was 0.33 eV (29% of the mean size) in rev-vdW-DF2, 0.49 (43%) in r²SCAN+rVV10, 0.33 (29%) in optB88-vdW and 0.29 (25%) in RPBE. In rev-vdW-DF2, all of them were too strong. RPBE's error is mostly that of NH₃ and two alkanes, which it binds too weakly or not at all. In rev-vdW-DF2, 7 differences between them of over 0.2 eV (0.61 on average) were 25% off, and 100% had the right sign. So rev-vdW-DF2 missed our pass mark (0.2 eV and 25%, with differences under 50% off and 85% right in sign). Trends between faces are barely tested. No measured case had a halogen, a precursor or a large ligand, or was on Mo or a compound.", "In all 26 whole reactions that were checked against tabulated enthalpies (of metal halides, carbonyls and RuO₄), all four methods put the way from the gaseous precursor to the film too far uphill, by a mean 1.6 to 1.9 eV a molecule (47% to 57% of the mean size). Their spread doesn't show this error, and how it's shared among the steps is unknown.", "A random 75 early fragments were searched again, about three times as hard and from another seed. In rev-vdW-DF2 that found a state over 0.1 eV lower (3% of a mean formation energy) in 6 of them, by at most 0.8 eV. The larger ones among them had had about 50 to 65 starts on PET-MAD, where later ones have 112."], "first_starts_that_became_something_else_on_PET-MAD": {"Mo(NH3)(PF2)P(PF3)3* + F*": 12, "Mo(NH3)(PF2)(PF)P(PF3)2* + 3 F*": 5, "Mo(NH3)(PF2)P2(PF3)2* + 4 F*": 5, "Mo(PF2P)(NH3)(PF3)3* + F*": 5, "others": 70}, "formation_energy_eV": {"reaction": "Mo(solid) + 12 HF(g) + 5 PH3(g) + NH3(g) → Mo(NH3)P(PF3)4* + 13.5 H2(g)", "rev-vdW-DF2": -12.07, "r²SCAN+rVV10": -13.53, "optB88-vdW": -12.84, "RPBE": -7.37, "range": "6.16 eV, 54% of their mean size (1.46 eV without RPBE)", "signs": "agree"}, "in_rev-vdW-DF2": {"bonded": "F to 1 Mo (×2); P to 4 Mo", "bonds_to_the_slab_Å": {"F8–Mo(s)": [2.3], "F10–Mo(s)": [2.26], "P22–Mo(s)": [2.46, 2.49, 2.51, 2.57]}, "own_bonds_Å": {"Mo1–P3": 2.36, "F2–P3": 1.59, "P3–F4": 1.58, "P3–F5": 1.59, "Mo1–P7": 2.25, "F6–P7": 1.59, "P7–F8": 1.69, "P7–F9": 1.64, "Mo1–P11": 2.35, "F10–P11": 1.69, "P11–F12": 1.6, "P11–F13": 1.58, "Mo1–P15": 2.3, "F14–P15": 1.58, "P15–F16": 1.58, "P15–F17": 1.6, "Mo1–N18": 2.34, "Mo1–P22": 2.63}, "bader_charge_e": -1.22, "bader_charges_e": {"Mo1": 0.75, "F2": -0.8, "P3": 2.22, "F4": -0.79, "F5": -0.81, "F6": -0.79, "P7": 1.94, "F8": -0.8, "F9": -0.81, "F10": -0.81, "P11": 2.02, "F12": -0.79, "F13": -0.8, "F14": -0.79, "P15": 2.2, "F16": -0.79, "F17": -0.8, "N18": -1.04, "P22": -0.86}, "work_function_eV": {"clean": 4.16, "with_it": 4.41}, "d_band_centre_of_the_bonded_atoms_when_clean_eV": -0.33, "largest_move_of_a_slab_atom_Å": 0.13, "wavenumbers_cm-1": "22 24 30 35 44 55 62 66 72 79 95 110 116 122 143 145 156 172 190 194 198 206 211 216 223 226 229 262 280 296 305 311 318 329 342 353 358 362 376 377 395 400 474 486 491 502 522 559 626 648 652 748 773 778 788 797 804 804 828 860 1218 1588 1606 3273 3387 3435", "poses_and_their_eV_above_it_on_the_structures_mesh": [["F to 1 Mo (×2); P to 4 Mo", 0.0], ["F to 1 Mo (×2); P to 4 Mo", 0.06], ["F to 1 Mo (×3); P to 4 Mo", 0.15], ["F to 1 Mo (×2); P to 4 Mo", 0.16]], "structure_Å": "Mo1 0.00 0.00 3.28; F2 3.30 0.39 4.06; P3 1.95 1.21 3.82; F4 2.03 2.09 5.13; F5 2.54 2.31 2.85; F6 -1.75 2.75 4.14; P7 -1.08 1.94 2.94; F8 -2.50 2.05 2.04; F9 -0.46 3.31 2.28; F10 -2.46 -2.47 2.01; P11 -2.00 -1.22 3.06; F12 -2.33 -2.19 4.29; F13 -3.40 -0.50 2.98; F14 -0.12 1.17 6.49; P15 -0.66 0.08 5.48; F16 -2.19 0.22 5.87; F17 -0.33 -1.19 6.39; N18 1.06 -2.04 3.72; H19 2.06 -1.90 3.89; H20 1.00 -2.66 2.90; H21 0.67 -2.54 4.53; P22 1.58 -0.32 1.20; Mo(s) -2.64 1.81 -0.25; Mo(s) -2.61 -2.42 -0.24; Mo(s) -0.42 -0.31 -0.24; Mo(s) 3.70 -0.32 -0.27; Mo(s) 1.71 -2.36 -0.22; Mo(s) 1.73 1.73 -0.25"}, "run_times": ["a search for a fragment's poses with the learned potential PET-MAD (184 atoms): 2,715 s on 16 vCPUs (Intel Xeon).", "relaxations with a learned potential, and not DFT (184 atoms): 60 s on one shared H100.", "rev-vdW-DF2 relaxation of a slab, 5 runs (162 to 184 atoms): 446 to 4,177 s each on 16 vCPUs (AMD EPYC, Intel Xeon).", "rev-vdW-DF2 single point on a slab, with a search for lower electronic states, 3 runs (162 to 184 atoms): 199 to 918 s each on 16 vCPUs (AMD EPYC, Intel Xeon).", "r²SCAN+rVV10 single point on a slab, with a search for lower electronic states, 2 runs (162 to 184 atoms): 347 to 519 s each on 16 vCPUs (AMD EPYC, Intel Xeon).", "optB88-vdW single point on a slab, with a search for lower electronic states, 2 runs (162 to 184 atoms): 121 to 225 s each on 16 vCPUs (AMD EPYC, Intel Xeon).", "RPBE single point on a slab, with a search for lower electronic states, 2 runs (162 to 184 atoms): 89 to 101 s each on 16 vCPUs (AMD EPYC, Intel Xeon).", "rev-vdW-DF2 force constants of an adsorbate by finite differences in the DFT code, 4 runs (184 atoms): 2,114 to 2,770 s each on 16 vCPUs (Intel Xeon)."]}